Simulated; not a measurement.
{"material": "amorphous Hf₅₁La₄₉ oxide", "family": "amorphous high-κ oxides", "design": {"base": "La", "second": "Hf", "second_percent": 51, "third": null, "third_percent": 0, "fourth": null, "fourth_percent": 0, "nitrogen": 0}, "nominal_atomic_percent": {"Hf": 18.51, "La": 17.79, "O": 63.7}, "method": "One cell of this glass, which learned potentials quenched from the melt and DFT then relaxed. One cell's values scatter about the glass's. Springs kept the hot anions from pairing. So fast a quench leaves more disorder than a real glass has, and the composition may really crystallise or unmix. VASP then calculated the cells in r²SCAN+rVV10 at one k-point, without spin. A cell counts as relaxed if no force is over 0.15 eV/Å. A learned potential proposes how the ions follow a strain or a field, and directions in which it slides are pinned. That can leave one cell's modulus a fifth too high. The moduli are Voigt's averages, an upper bound. Neighbours are counted within 1.32 times the cation's usual distance to its three nearest anions, and their means are over the cations. The mean bond length averages each kind of bond's median. The formation energy is from the elements' crystals and molecules, whose runs had their own cutoff and k-meshes, with no correction. The electrons' responses are plain r²SCAN's. The spectrum is of independent electrons on a finer mesh, with the empty bands raised by HSE06's shift. Tauc's line is fitted where α is 30,000 to 200,000 per cm, and no gap is given where it ends well below the cells' lowest transitions. The index is at 633 nm, from ε∞ in a finite field, with that spectrum's dispersion.", "check_against_measurements": {"summary": "Against measurements on dense films and bulk glasses of oxides and oxynitrides, this method's mean error, and its root-mean-square error in a change, were: density 1% low and 5% (45 cases); Young's modulus 18% low and 21% (29 cases); index 1% high and 3% (34 cases); dielectric constant κ 3% low and 37% (76 cases); Tauc gap 13% low and 23% (31 cases, and 1 with no value). Over amorphous materials of all sorts, they were 1% high and 2% for 50 bond lengths, and 1% high and 13% for 53 coordination numbers. No formation energy or thermal conductivity was compared.", "properties": {"density": {"bar": "met", "least_change_taken_as_resolved": "12%"}, "Young's modulus": {"bar": "missed, with an error in a change of 21% (23% among films), against a bar of 11% and 64% for predicting no change", "least_change_taken_as_resolved": "26%"}, "refractive index": {"bar": "missed, with an error in a change of 4.1% among films, against a bar of 3.5% and 19% for predicting no change", "least_change_taken_as_resolved": "7%"}, "dielectric constant κ": {"bar": "missed, with an error in a change of 37% (45% among films), against a bar of 15% and 90% for predicting no change", "least_change_taken_as_resolved": "57%"}, "Tauc gap": {"bar": "missed, with an error in a change of 23%, against a bar of 9% and 39% for predicting no change", "least_change_taken_as_resolved": "26%"}, "mean bond length": {"bar": "missed, with an error in a change of 2.7% among films, against a bar of 2% and 22% for predicting no change", "least_change_taken_as_resolved": "4%"}, "mean coordination number": {"bar": "missed, with an error in a change of 13% (15% among films), against a bar of 10% and 69% for predicting no change", "least_change_taken_as_resolved": "17%"}}}, "known_limit": "In the comparison with measurements, five of nine films with much La or Zr had a calculated κ of 1.6 to 1.8 times the measured one, though two of LaLuO₃ had a third too little. So a rise in κ that comes from adding either may not be real.", "atoms_in_the_cell": {"Hf": 19, "La": 18, "O": 65}, "density_g_per_cm3": 7.823, "youngs_modulus_gpa": 116.702, "mean_coordination": 6.595, "mean_bond_length_angstrom": 2.319, "formation_energy_ev_per_atom": -3.779, "static_dielectric_constant": 23.526, "refractive_index": 2.073, "tauc_gap_ev": 5.447, "bulk_modulus_gpa": 121.873, "shear_modulus_gpa": 43.532, "electronic_dielectric_constant": 4.175, "hse06_gap_between_levels_at_gamma_ev": 5.225, "failures": [], "structure_from_the_learned_potential": {"cubic_cell_side_angstrom": 11.404, "positions_angstrom": {"Hf": [[1.514, 1.036, 6.706], [9.338, 9.045, 10.186], [8.755, 6.318, 4.948], [5.321, 3.916, 10.176], [3.65, 0.757, 8.874], [8.507, 4.617, 10.492], [3.868, 9.456, 11.323], [9.237, 0.327, 8.272], [7.073, 3.258, 6.695], [9.05, 9.537, 2.604], [0.103, 2.517, 9.337], [4.637, 1.352, 4.968], [5.017, 6.566, 4.797], [6.191, 9.752, 9.122], [5.472, 10.83, 2.656], [9.443, 4.409, 2.484], [8.57, 1.193, 3.673], [1.098, 9.799, 9.488], [0.562, 4.211, 0.636]], "La": [[7.303, 0.956, 0.015], [1.053, 6.414, 4.737], [1.202, 2.328, 3.567], [11.05, 0.555, 0.901], [2.033, 9.901, 3.425], [10.213, 3.155, 6.063], [10.575, 9.536, 5.918], [3.348, 1.863, 0.898], [2.978, 6.739, 9.807], [3.32, 5.849, 1.929], [6.834, 9.674, 5.446], [11.044, 6.255, 8.284], [3.281, 8.633, 6.903], [6.79, 6.498, 8.004], [0.137, 7.77, 0.978], [3.295, 4.27, 6.947], [6.104, 3.655, 2.862], [6.741, 7.198, 0.856]], "O": [[1.231, 0.053, 5.038], [4.303, 8.816, 9.346], [11.011, 1.161, 7.47], [9.312, 7.909, 3.794], [8.365, 5.347, 0.932], [10.138, 7.19, 6.294], [4.817, 3.945, 0.799], [7.278, 3.054, 10.493], [5.398, 11.402, 8.319], [1.371, 2.866, 5.833], [5.455, 3.196, 5.441], [10.118, 1.216, 10.008], [5.915, 4.017, 8.136], [4.385, 7.506, 0.38], [8.901, 10.622, 4.337], [8.791, 5.667, 8.891], [8.489, 10.433, 6.927], [1.976, 2.023, 8.58], [8.073, 2.564, 5.04], [4.608, 6.314, 6.807], [10.533, 7.499, 10.176], [11.199, 3.947, 8.004], [11.054, 9.777, 2.433], [8.334, 2.025, 7.683], [2.149, 10.757, 7.898], [1.739, 5.931, 6.919], [4.557, 1.97, 10.188], [2.113, 3.798, 1.88], [10.851, 2.983, 1.9], [1.491, 8.133, 8.502], [8.134, 2.708, 2.245], [5.967, 8.813, 7.349], [7.521, 8.218, 9.665], [3.624, 4.638, 9.36], [1.619, 0.614, 2.066], [3.783, 2.162, 3.459], [4.307, 10.834, 4.355], [11.055, 10.048, 10.989], [1.126, 2.423, 11.104], [10.361, 4.939, 4.375], [1.767, 7.511, 2.716], [3.31, 5.456, 4.428], [5.503, 6.11, 2.799], [5.769, 10.215, 11.151], [6.476, 0.64, 4.162], [1.615, 5.862, 0.013], [10.402, 1.662, 4.211], [10.487, 4.039, 10.552], [6.462, 5.644, 10.382], [6.841, 9.391, 2.746], [2.796, 11.101, 10.419], [3.61, 1.358, 6.707], [8.851, 8.642, 0.739], [1.961, 8.695, 11.037], [1.297, 8.627, 5.419], [10.59, 9.912, 8.486], [6.968, 7.192, 5.402], [10.92, 5.601, 1.737], [8.073, 10.809, 9.709], [7.879, 5.137, 3.56], [3.798, 10.168, 1.791], [5.625, 1.085, 1.568], [8.122, 4.905, 6.433], [4.258, 8.294, 4.773], [8.772, 0.099, 1.786]]}}, "structure_relaxed_by_dft": {"cubic_cell_side_angstrom": 11.374, "positions_angstrom": {"Hf": [[1.519, 1.053, 6.704], [9.304, 9.021, 10.16], [8.692, 6.294, 4.938], [5.32, 3.895, 10.152], [3.662, 0.758, 8.831], [8.491, 4.64, 10.447], [3.877, 9.455, 11.307], [9.222, 0.305, 8.241], [7.028, 3.234, 6.659], [9.011, 9.527, 2.593], [0.093, 2.502, 9.319], [4.605, 1.301, 4.979], [4.959, 6.514, 4.789], [6.182, 9.734, 9.083], [5.51, 10.847, 2.628], [9.427, 4.397, 2.487], [8.557, 1.21, 3.664], [1.102, 9.794, 9.495], [0.567, 4.178, 0.64]], "La": [[7.311, 0.985, 11.344], [1.043, 6.38, 4.715], [1.226, 2.318, 3.577], [11.005, 0.57, 0.912], [2.058, 9.851, 3.406], [10.172, 3.153, 6.071], [10.442, 9.433, 5.854], [3.335, 1.79, 0.872], [3.008, 6.735, 9.813], [3.311, 5.808, 1.924], [6.754, 9.642, 5.426], [11.044, 6.257, 8.272], [3.211, 8.579, 6.874], [6.754, 6.475, 7.974], [0.124, 7.736, 0.977], [3.273, 4.237, 6.953], [6.086, 3.561, 2.87], [6.733, 7.127, 0.945]], "O": [[1.484, 0.158, 4.969], [4.295, 8.814, 9.339], [10.992, 1.159, 7.469], [9.252, 7.943, 3.864], [8.404, 5.366, 0.922], [10.08, 7.137, 6.3], [4.815, 3.942, 0.792], [7.287, 3.058, 10.407], [5.413, 0.01, 8.237], [1.352, 2.89, 5.837], [5.414, 3.157, 5.397], [10.041, 1.227, 9.992], [5.878, 4.001, 8.096], [4.39, 7.512, 0.423], [8.824, 10.616, 4.331], [8.786, 5.657, 8.833], [8.404, 10.393, 6.929], [1.982, 2.023, 8.573], [8.049, 2.648, 4.954], [4.578, 6.293, 6.79], [10.508, 7.479, 10.161], [11.204, 3.948, 7.999], [11.017, 9.735, 2.464], [8.328, 2.005, 7.593], [2.141, 10.733, 7.876], [1.759, 5.981, 6.904], [4.592, 1.95, 10.145], [2.129, 3.757, 1.86], [10.827, 2.95, 1.904], [1.495, 8.118, 8.533], [8.138, 2.705, 2.197], [5.899, 8.774, 7.322], [7.515, 8.205, 9.586], [3.622, 4.629, 9.342], [1.589, 0.599, 2.047], [3.771, 2.034, 3.424], [4.463, 10.714, 4.42], [11.017, 10.033, 10.965], [1.118, 2.387, 11.08], [10.315, 4.927, 4.38], [1.763, 7.477, 2.716], [3.273, 5.363, 4.41], [5.478, 6.054, 2.814], [5.762, 10.238, 11.106], [6.467, 0.737, 4.1], [1.596, 5.834, 11.372], [10.394, 1.616, 4.258], [10.461, 4.032, 10.528], [6.461, 5.633, 10.359], [6.81, 9.349, 2.703], [2.794, 11.086, 10.391], [3.613, 1.41, 6.737], [8.839, 8.597, 0.751], [1.964, 8.702, 11.057], [1.218, 8.636, 5.395], [10.542, 9.888, 8.464], [6.898, 7.176, 5.368], [10.938, 5.571, 1.783], [8.05, 10.776, 9.679], [7.849, 5.163, 3.504], [3.807, 10.27, 1.778], [5.656, 1.142, 1.539], [8.046, 4.901, 6.403], [4.088, 8.192, 4.716], [8.734, 0.102, 1.784]]}}, "run_times": ["melt and quench on the learned potential PET-MAD-S 1.6 (with VASP's single points, to correct its pressure), 4 runs (102 atoms): 7,450 to 8,497 s each on 4 vCPUs (AMD EPYC).", "r²SCAN+rVV10 relaxation in VASP, 6 runs (99 to 102 atoms): 528 to 1,577 s each on 16 vCPUs (AMD EPYC, Intel Xeon).", "r²SCAN response to a field in VASP, 4 runs (99 to 102 atoms): 2,200 to 4,049 s each on 16 vCPUs (AMD EPYC, Intel Xeon).", "r²SCAN+rVV10 force constants in VASP, 4 runs (99 to 102 atoms): 1,281 to 1,768 s each on 16 vCPUs (AMD EPYC).", "r²SCAN+rVV10 elastic constants in VASP, 6 runs (99 to 102 atoms): 1,437 to 4,310 s each on 16 vCPUs (AMD EPYC).", "HSE06 levels in VASP, 4 runs (99 to 102 atoms): 475 to 805 s each on 16 vCPUs (AMD EPYC, Intel Xeon).", "r²SCAN optical spectrum in VASP, 4 runs (99 to 102 atoms): 879 to 1,718 s each on 16 vCPUs (AMD EPYC, Intel Xeon).", "melt and quench on the learned potential PET-MAD-S 1.6, 2 runs (99 atoms): 11,687 to 11,914 s each on 4 vCPUs (AMD EPYC)."]}